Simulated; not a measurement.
{"formula": "CdS", "space_group": "P6_3mc", "property": "point defect", "of": {"defect": "Cl on S's site"}, "method": {"name": "HSE06 supercell at one k-point, with the atoms relaxed from where r²SCAN+rVV10 left them after a search in PBEsol, and corrected for its size, with r²SCAN+rVV10's changes of energy in a larger supercell of 96 atoms", "program": "VASP 6.6.1, with our DFT code for the band gap and the permittivities, and pydefect 0.10.1 for the correction", "known_error": "Twenty donors' levels were 0.13 eV from measured ones on average, but the eight deeper than 0.1 eV were 0.3 off and the worst 1.2; those tests had no larger supercell and no relaxation in the hybrid."}, "notes": ["Charges from +1 to −1 were calculated, in a supercell of 48 atoms whose images lie 10.7 Å apart. There, at one mean-value k-point, away from Γ, VASP relaxed eight defect structures with PBEsol, and then, with r²SCAN+rVV10, the best at each charge that the defect held. A relaxation stops, often at its first step in the second functional, once it is predicted to gain under 4 meV more in the first or 8 meV in the second, and that gain is counted. One that runs out of steps may have up to 50 meV left. The size correction (after Kumagai and Oba) uses a static permittivity of 8.5 to 9.1 by axis.", "A DX centre isn't ruled out, since the search has missed that deep state of charge −1 in other such donors. Only the nearest neighbours are listed, so longer bonds may be left out.", "A shallow level's depth isn't the hybrid's own, since the model takes its mass and permittivity from the study in r²SCAN.", "The remaining notes are on the crystal's structure and ground state.", "The gap in r²SCAN+rVV10 is typically 20 to 30% too narrow, by our tests."], "caution": "Some of these results are doubtful; see the notes after them.", "structure": {"cell": {"a": 4.145, "c": 6.733}, "sites": [["Cd", "2b", "1/3", "2/3", 0], ["S", "2b", "1/3", "2/3", 0.377]], "relaxed_in": "r²SCAN+rVV10", "starting_structure": "a measured one from the Crystallography Open Database"}, "values": {"host_band_gap_eV": 2.23, "stable_charges": [1, 0], "further_charges_may_be_stable": true, "transition_levels": [{"charges": "+1/0", "above_valence_band_eV": 2.2, "below_conduction_band_eV": 0.03, "kind": "shallow donor"}]}, "measured": ["Measured on CdS (P63mc): defect level below the conduction band 32.7 meV, or 0.0327 eV (for Cl, donor).", "Measured on CdS (P63mc): defect level below the conduction band 32.7 meV (for Cl, donor, S site).", "Measured on CdS (P63mc): defect level below the conduction band 32.7 meV (for Cl, donor).", "Measured on CdS (P63mc): defect level below the conduction band 0.03 eV (single crystal, for Cl, donor).", "Measured on CdS (P63mc): defect level below the conduction band 0.03 eV (for Cl, donor, S site)."], "ground_state": {"method": "r²SCAN+rVV10", "program": "our DFT code", "energy_above_hull_meV_per_atom": 0, "magnetic_order": "none"}, "notes_on_the_results": {"notes": ["VASP then relaxed the perfect cell and two of the defect's structures in HSE06, on the same lattice but without dispersion forces. The perfect cell's atoms hardly moved. The valence-band top is the perfect cell's highest level, moved by r²SCAN's step from its k-point to the true top, and the gap of 2.2 eV is HSE06's by our DFT code.", "With r²SCAN+rVV10, VASP also relaxed the states that are stable or nearly so in a larger supercell, of 96 atoms whose images lie 13.5 Å apart, and corrected them likewise. That changed their energies by −0.01 eV at +1. HSE06 wasn't run in that cell, and its energies at those charges are given the same changes.", "As the Fermi level rises through the gap, the defect's charge goes from +1 to 0. (+1/0) is shallow: no deeper state of its electron was found, and a hydrogen-like model with a calculated band mass of 0.17 free-electron masses binds it by roughly 0.03 eV. No negative state was found to be stable in the gap.", "Counting from the valence-band top, the study from r²SCAN+rVV10's energies, in the same gap, has (+1/0) shallow, about 0.03 eV from the conduction-band bottom by a hydrogen-like model.", "At a charge of +1, it has 4 Cd at 2.74 to 2.78 Å, where S had 4 Cd at 2.53 Å.", "In HSE06 some of the charge is in a band at a charge of 0, so that state is left out.", "The defect's own relaxation in HSE06 gained 0.00 eV at +1.", "These further numbers aren't settled. A state at a charge of 0 isn't counted, since some of the charge is in a band. If it is counted, then by HSE06's own states, at +1 and 0, (+1/0) lies 0.61 eV inside the conduction band. The energy of so spread an electron depends on the cell. At its one k-point, the perfect crystal's lowest empty level lies 0.96 eV above the conduction-band bottom, and the electron gains up to 0.11 eV by exchange with itself."]}, "run_times": {"this_property": ["Our DFT code, r²SCAN single point, 2 runs (4 atoms): 6 s (144 k-points) and 8 s (486 k-points) on 4 vCPUs (AMD EPYC).", "Our DFT code, r²SCAN single point with band energies, 3 runs (4 atoms): from 5 s (144 k-points, bands at 3 k-points) to 6 s (245 k-points, bands at 4 k-points) on 4 vCPUs (AMD EPYC), summing to 17 s.", "Our DFT code, HSE06 single point (4 atoms, 144 k-points): 10 s on 16 vCPUs (AMD EPYC).", "Our DFT code, r²SCAN DFPT Γ-point phonons, permittivity and Born charges with their ground state (4 atoms, 196 k-points, 600-point k-mesh for the density and further k-points of its own for the field's response): 61 s on 4 vCPUs (AMD EPYC).", "pydefect, finite-size charge corrections, 9 runs: 2 s each on 4 vCPUs (Intel Xeon), summing to 18 s.", "Its runs, timed or not, include those on the perfect crystal, and the semilocal search for the defect's structures."]}}